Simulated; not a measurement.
{"subject": "A step of wet etching: the Zr–O bond of Zr(OH)₂F–OZr(OH)₃, attacked in water by H₃O⁺ (hydrolysis), with 3 further water molecules", "context": "The cluster is a free molecule that stands for one site of ZrO₂, with no lattice to hold it. A metal starts with at most four neighbours here, fewer than it has in many solids, and so may react far more easily than its film. Its levels include its uptake of water, which is taken to be fast, so they aren't like for like with a nonmetal's. It can take up only the case's own few waters, which it shares with any second metal, so it may still have too few. The etchant is met in acid baths. Clusters and etchants are crossed systematically, so this needn't be a workable etch, and one step's rate isn't a film's etch rate.", "cluster_smiles": "[OH][Zr]([OH])([OH])[O:2][Zr:1]([OH])([OH])[F]", "etchant_smiles": "[OH3+:3]", "numbered_atoms": "1 is the centre, 2 leaves it, and 3 or an atom like it attacks. Protons on N, O, S and halogens are free to move, so the names are of the starting forms.", "total_charge": 1, "method": {"search": "A learned potential (OrbMol-v2), with a correction for the solvent that we fitted to DFT, searched at random for the complexes, intermediates and saddles, with protons passing directly or by way of the other molecules. It kept only paths on which the named etchant breaks the named bond, though a water may bind the centre too, and which leave the cluster's other bonds whole. So an attack by another of the molecules, on another bond or on a capping group may be faster. It also left out structures with a further bridge to a metal, which can be much lower. Most of that search ran on a quicker network that we taught to copy the potential, which then refined the lowest. A second search tried more of the waters on each metal, and other ways of sharing them and their protons, at the minima and saddles of the likelier paths, and a third did so again at those that then seemed to decide the barrier. DFT converged those that seemed clearly lower, and ωB97M-V chose among them. B3LYP-D4 binds each of a metal's ligands about 10 kJ/mol more weakly than ωB97M-V. That, and its liking for H₃O⁺, were then allowed for in choosing those forms, the paths and the side wells. All structures are closed shells, so no path by way of radicals, or of the solid's own electrons and holes, was searched.", "structures_and_vibrations": "B3LYP-D4 in PySCF, in a C-PCM continuum of water with SMD's radii (but at least 2 Å for metals), then converged the lowest candidates, followed each saddle downhill to both its ends by relaxations in short steps, and gave the vibrations, by differences of its forces. Its basis is def2-SVP on H to F, and def2-TZVP on heavier atoms without the main groups' f functions, with diffuse functions on N, chalcogens and halogens. Every structure, vibration and energy here is from DFT or beyond. ", "energies": "Final energies are single points by PySCF, in the def2-TZVPD basis with density fitting, in SMD's continuum of water at 25 °C, with SMD18's radii for Br and I and at least 2 Å for each metal. Elements past Kr have def2's scalar-relativistic core potentials, and there is no other relativity, no spin–orbit coupling and no counterpoise correction. The second continuum is C-PCM, with 1.2 times the van der Waals radii (1.32 Å for H, and at least 2.4 Å for metals) and no surface tensions. The values in a vacuum are on the same structures. There most ions with two or more negative charges don't bind their last electrons, which only the basis holds in. CCSD(T) is a composite estimate of its basis limit in a vacuum, with ωB97M-V's solvation energy added: Hartree–Fock in quadruple zeta, MP2's correlation extrapolated from triple and quadruple zeta (both by PySCF), and Psi4's DLPNO-CCSD(T) less its local MP2 in triple zeta, with its normal cut-offs, but for a tight one on pairs and looser ones on triples. The bases are jun-cc-pV(n+d)Z for H, B to F and Al to Cl, cc-pwCVnZ for the d block, and aug-cc-pwCVnZ less its highest diffuse shell for the heavier p block, with core potentials from Cu on. The d block's outer cores and the heavier p block's d shells are correlated, and other cores are frozen. On 14 small reactions of ours, the local approximation was 0.014 eV (0.6% of their mean size) from canonical CCSD(T) on average, and at most 0.04 eV (3%), and bound every complex a little too weakly.", "charges_and_bond_orders": "Charges, Wiberg's bond orders (both in intrinsic atomic orbitals) and frontier levels are ωB97M-V's in SMD. Atoms are numbered by their lines in that point's own structure, and angles are in degrees.", "free_energies": "A free energy adds to each method's energy the zero-point and thermal terms of a rigid rotor and harmonic oscillator, with Grimme's free-rotor entropy for soft modes, at 1 mol/L. Each state is the lowest arrangement that was found for it, with no symmetry number or entropy of conformers, so values are for one bond. Changes of conformer and of hydrogen bonds, the moves of protons away from an intermediate's centre or within the reactants' and products' complexes, and a metal's uptake of water are all taken to be fast.", "barriers_and_rates": "The barrier is the largest rise in free energy along the path, from the separate reactants, their complex, or any intermediate that is reached before that rise's top. B3LYP-D4, with estimated thermal terms, judges which minima off the path are so reached. But where such a minimum seemed deep enough to raise the barrier, and its way in lay within about 30 kJ/mol of that top, ωB97M-V at 25 °C settles it for all methods. Every method's barrier is along the path that is lowest by ωB97M-V, which needn't be its own lowest. Rates are Eyring's, with no tunnelling or recrossing. The continuum is that of pure water at 25 °C at every temperature, which is a rough stand-in for a hot or concentrated bath, and its own entropy is counted in the energy. Bringing molecules together costs a gas's entropy here, so a barrier from the separate reactants probably grows too fast with temperature, by roughly 15 kJ/mol in 100 K, and these rates give no reliable activation energy."}, "known_errors": "These calculations missed their check against measurements, in every method. On 31 measured rates of molecules in water, ωB97M-V's barriers are 13 kJ/mol (17%) off on average, which is over a hundredfold in rate. It orders 49 of 53 clearly different pairs of molecules' rates rightly, but its differences are about as far off as the measured ones are large. Against 19 etch rates of Si, Ge and their compounds, each taken as one site's barrier, it's 27 kJ/mol (30%) off, and orders only 16 of 21 clear pairs rightly, so it doesn't predict selectivities. Its 22 activation energies are 30 kJ/mol (51%) too low on average. No molecule tested an oxidation, fluoride's attack on Si, or any bond of Si or Ge but Si–O, and nothing tested HfO₂, ZrO₂, a low-k film or any III–V compound but AlN. For metals, ωB97M-V's barriers are 15 kJ/mol (29%) too low on average for eight exchanges on dissolved Al and Ga. Against nine etch rates of metals' oxides they are 44 (54%) too low, and order only 8 of 14 clear pairs rightly. Water's own path also runs in such a bath, so a barrier above water's doesn't mean that this etchant slows the step. In our own tests, three new searches in place of the one, with an earlier and less thorough way of following them up, moved 102 barriers by 4 kJ/mol (6%) on average, 13 of them by over 10, and by at most 26. Converging and vibrating the structures again in a triple-zeta basis on every atom moved 21 smaller cases' barriers by 1.2 kJ/mol (1.4%) on average, and by at most 4. The forces leave out the grid's response. Adding it, on a finer grid, moved 34 structures' free energies by 0.3 kJ/mol on average (0.4% of a typical barrier), and by at most 3.", "separate_reactants": {"about": "The zero of every level is the cluster alone at 1 mol/L, and the etchant together with its waters at 1 mol/L, each in the continuum. Its metal has taken up no more water there, so the other levels include any that it then binds.", "cluster": {"centre": "Zr6", "centre's_charge": 1.89, "centre's_neighbours": [{"atoms": "Zr6–O5", "group": "O(Zr), which leaves", "length_ang": 1.962, "bond_order": 0.92, "charge": -0.83, "hydrogen_bonds_accepted": 0}, {"atoms": "Zr6–O7", "group": "OH", "length_ang": 1.972, "bond_order": 0.91, "charge": -0.87, "hydrogen_bonds_accepted": 0, "angle_from_the_leaving_atom": 101}, {"atoms": "Zr6–O8", "group": "OH", "length_ang": 1.987, "bond_order": 0.87, "charge": -0.87, "hydrogen_bonds_accepted": 0, "angle_from_the_leaving_atom": 110}, {"atoms": "Zr6–F9", "group": "F", "length_ang": 1.979, "bond_order": 0.69, "charge": -0.58, "hydrogen_bonds_accepted": 0, "angle_from_the_leaving_atom": 112}], "highest_filled_eV": -11.0, "lowest_empty_eV": 0.505, "imaginary_modes_counted_as_real_per_cm": ["44i"]}, "etchant_with_its_waters": {"molecules": "H₃O⁺ + 3 H₂O", "highest_filled_eV": -12.24, "imaginary_modes_counted_as_real_per_cm": ["30i"]}}, "mechanism": "hydrolysis, in which the metal's uptake of water isn't counted as a step of its own", "lowest_path_found": [{"point": "the reactants' complex", "molecules": "Zr₂H₁₄O₁₀F⁺", "free_energy_at_25_C_kJ_per_mol": {"ωB97M-V": -118.0, "PBE0-D3(BJ)": -85.3, "r²SCAN-D4": -103.7, "LC-ωPBE-D3(BJ)": -111.2, "ωB97M-V in C-PCM": -158.2}, "energy_without_thermal_terms_by_ωB97M-V_kJ_per_mol": -189.7, "centre": "Zr6", "centre's_charge": 1.78, "centre's_neighbours": [{"atoms": "Zr6–O5", "group": "OH(Zr), which leaves", "length_ang": 2.177, "bond_order": 0.45, "charge": -0.81, "hydrogen_bonds_accepted": 0}, {"atoms": "Zr6–O7", "group": "OH", "length_ang": 1.983, "bond_order": 0.91, "charge": -0.84, "hydrogen_bonds_accepted": 0, "angle_from_the_leaving_atom": 94}, {"atoms": "Zr6–O8", "group": "OH₂", "length_ang": 2.296, "bond_order": 0.32, "charge": -0.73, "hydrogen_bonds_accepted": 0, "angle_from_the_leaving_atom": 81}, {"atoms": "Zr6–F9", "group": "F", "length_ang": 2.0, "bond_order": 0.66, "charge": -0.59, "hydrogen_bonds_accepted": 0, "angle_from_the_leaving_atom": 158}, {"atoms": "Zr6–O10", "group": "OH", "length_ang": 1.985, "bond_order": 0.91, "charge": -0.84, "hydrogen_bonds_accepted": 0, "angle_from_the_leaving_atom": 95}, {"atoms": "Zr6–O12", "group": "OH₂", "length_ang": 2.297, "bond_order": 0.32, "charge": -0.73, "hydrogen_bonds_accepted": 0, "angle_from_the_leaving_atom": 82}], "imaginary_modes_counted_as_real_per_cm": ["2i"]}, {"point": "saddle 1", "what": "Between the two ends of its descents, Zr6–O5 breaks.", "unstable_mode_per_cm": "107i", "that_mode_mostly_changes": ["O5–Zr6"], "free_energy_at_25_C_kJ_per_mol": {"ωB97M-V": -57.0, "PBE0-D3(BJ)": -34.3, "r²SCAN-D4": -49.6, "LC-ωPBE-D3(BJ)": -52.5, "ωB97M-V in C-PCM": -90.1}, "energy_without_thermal_terms_by_ωB97M-V_kJ_per_mol": -130.0, "centre": "Zr6", "centre's_charge": 1.87, "centre's_neighbours": [{"atoms": "Zr6–O5", "group": "OH(Zr), which leaves", "length_ang": 3.192, "bond_order": 0.05, "charge": -0.81, "hydrogen_bonds_accepted": 1}, {"atoms": "Zr6–O7", "group": "OH₂", "length_ang": 2.272, "bond_order": 0.34, "charge": -0.72, "hydrogen_bonds_accepted": 0, "angle_from_the_leaving_atom": 53}, {"atoms": "Zr6–O8", "group": "OH", "length_ang": 1.966, "bond_order": 0.96, "charge": -0.81, "hydrogen_bonds_accepted": 0, "angle_from_the_leaving_atom": 166}, {"atoms": "Zr6–F9", "group": "F", "length_ang": 2.005, "bond_order": 0.65, "charge": -0.59, "hydrogen_bonds_accepted": 0, "angle_from_the_leaving_atom": 74}, {"atoms": "Zr6–O10", "group": "OH", "length_ang": 2.022, "bond_order": 0.76, "charge": -0.82, "hydrogen_bonds_accepted": 1, "angle_from_the_leaving_atom": 80}, {"atoms": "Zr6–O12", "group": "OH", "length_ang": 2.058, "bond_order": 0.68, "charge": -0.85, "hydrogen_bonds_accepted": 1, "angle_from_the_leaving_atom": 86}]}, {"point": "the products' complex", "molecules": "ZrH₈O₅F⁺ + ZrH₆O₅", "free_energy_at_25_C_kJ_per_mol": {"ωB97M-V": -81.2, "PBE0-D3(BJ)": -60.0, "r²SCAN-D4": -74.1, "LC-ωPBE-D3(BJ)": -77.9, "ωB97M-V in C-PCM": -116.8}, "energy_without_thermal_terms_by_ωB97M-V_kJ_per_mol": -146.8, "centre": "Zr6", "centre's_charge": 1.77, "centre's_neighbours": [{"atoms": "Zr6–O5", "group": "OH(Zr), which leaves", "length_ang": 4.312, "bond_order": 0, "charge": -0.81, "hydrogen_bonds_accepted": 1}, {"atoms": "Zr6–O7", "group": "OH", "length_ang": 1.992, "bond_order": 0.89, "charge": -0.85, "hydrogen_bonds_accepted": 0}, {"atoms": "Zr6–O8", "group": "OH₂", "length_ang": 2.238, "bond_order": 0.37, "charge": -0.72, "hydrogen_bonds_accepted": 0}, {"atoms": "Zr6–F9", "group": "F", "length_ang": 1.99, "bond_order": 0.68, "charge": -0.58, "hydrogen_bonds_accepted": 0}, {"atoms": "Zr6–O10", "group": "OH₂", "length_ang": 2.255, "bond_order": 0.36, "charge": -0.71, "hydrogen_bonds_accepted": 0}, {"atoms": "Zr6–O11", "group": "OH₂", "length_ang": 2.255, "bond_order": 0.36, "charge": -0.72, "hydrogen_bonds_accepted": 0}, {"atoms": "Zr6–O12", "group": "OH", "length_ang": 1.97, "bond_order": 0.94, "charge": -0.82, "hydrogen_bonds_accepted": 0}]}], "barrier": {"at_25_C_kJ_per_mol": {"ωB97M-V": 61.0, "PBE0-D3(BJ)": 51.1, "r²SCAN-D4": 54.1, "LC-ωPBE-D3(BJ)": 58.7, "ωB97M-V in C-PCM": 68.2}, "range_over_the_methods_kJ_per_mol": 17.1, "that_range_as_percent_of_ωB97M-V's_barrier": 28, "by_ωB97M-V_it_runs": "from the reactants' complex to saddle 1", "its_parts_by_ωB97M-V_kJ_per_mol": {"energy_in_a_vacuum": 52.7, "the_continuum": 6.9, "zero_point_energy": -2.6, "thermal_enthalpy": -3.3, "minus_T_times_entropy": 7.2}, "the_same_rise_by_the_structures'_B3LYP-D4_kJ_per_mol": 55.4}, "rates": [{"celsius": 25, "barrier_by_ωB97M-V_kJ_per_mol": 61.0, "log10_of_the_rate_per_second_with_1_mol_per_L_of_etchant": {"ωB97M-V": 2.1, "PBE0-D3(BJ)": 3.8, "r²SCAN-D4": 3.3, "LC-ωPBE-D3(BJ)": 2.5, "ωB97M-V in C-PCM": 0.9}}, {"celsius": 80, "barrier_by_ωB97M-V_kJ_per_mol": 62.6, "log10_of_the_rate_per_second_with_1_mol_per_L_of_etchant": {"ωB97M-V": 3.6, "PBE0-D3(BJ)": 5.1, "r²SCAN-D4": 4.6, "LC-ωPBE-D3(BJ)": 3.9, "ωB97M-V in C-PCM": 2.5}}, {"celsius": 160, "barrier_by_ωB97M-V_kJ_per_mol": 65.2, "log10_of_the_rate_per_second_with_1_mol_per_L_of_etchant": {"ωB97M-V": 5.1, "PBE0-D3(BJ)": 6.3, "r²SCAN-D4": 5.9, "LC-ωPBE-D3(BJ)": 5.4, "ωB97M-V in C-PCM": 4.2}}], "net_reaction": {"about": "That bond's reaction with the neutral reagent, between separate molecules in the continuum with no explicit water, each at 1 mol/L but for water, which is pure. Against eight measured equilibria, ωB97M-V's net reactions are 28 kJ/mol (109%) too favourable for the four in which HF replaces a borate's OH, and 6 (47%) off on average for the rest.", "smiles": "O + [OH][Zr]([OH])([OH])[O][Zr]([OH])([OH])[F] >> [OH][Zr]([OH])([OH])[F] + [OH][Zr]([OH])([OH])[OH]", "free_energy_at_25_C_kJ_per_mol": {"ωB97M-V": 5.2, "PBE0-D3(BJ)": 8.4, "r²SCAN-D4": 8.3, "LC-ωPBE-D3(BJ)": 5.6, "CCSD(T)": 15.4, "ωB97M-V in C-PCM": 0.3}, "energy_without_thermal_terms_by_ωB97M-V_kJ_per_mol": 40.0}, "starts_in_the_search": 11060, "series": ["M(OH)₂F–OM(OH)₃, in which what changes is the element M", "Zr(OH)₂F–OZr(OH)₃ with each etchant"], "structures_ang": {"the separate cluster": ["O -1.577 0.491 2.424", "Zr -0.079 -0.355 1.436", "O 1.293 -1.060 2.689", "O -0.789 -1.814 0.250", "O 0.765 0.871 0.144", "Zr 0.902 0.878 -1.814", "O 0.006 -0.820 -2.263", "O -0.091 2.435 -2.547", "F 2.786 0.893 -2.419", "H -2.021 1.339 2.286", "H 1.178 -1.273 3.626", "H -0.999 -2.724 0.506", "H -0.352 -1.340 -1.506", "H -1.022 2.478 -2.811"], "the reactants' complex": ["O -3.232 1.029 1.126", "Zr -1.458 0.406 0.540", "O -1.728 -1.578 0.235", "O -0.425 0.208 2.268", "O 0.329 0.463 -0.652", "Zr 2.148 -0.730 -0.734", "O 3.358 0.838 -0.829", "O 1.984 -0.507 1.545", "F 3.476 -2.128 -0.204", "O 2.039 -1.098 -2.682", "O -0.994 2.690 0.487", "O 0.671 -2.445 -0.343", "O -2.317 0.856 -1.582", "H -3.884 1.722 0.963", "H -2.476 -2.008 -0.202", "H -0.530 0.719 3.083", "H 3.756 1.443 -0.188", "H 2.307 -1.240 2.092", "H 1.088 -0.235 1.921", "H -0.067 2.980 0.498", "H -1.899 0.450 -2.359", "H -1.471 3.271 1.100", "H 1.577 -1.755 -3.220", "H -0.284 -2.201 -0.131", "H 0.931 -3.125 0.298", "H -3.276 0.795 -1.721", "H 0.377 1.179 -1.306"], "saddle 1": ["O 1.701 -1.621 -2.378", "Zr 0.142 -1.501 -1.162", "O -1.154 -2.604 -2.159", "O -1.145 -1.463 0.687", "O -0.540 0.376 -1.557", "Zr -0.803 2.374 0.918", "O 0.481 2.656 -0.935", "O -0.954 3.931 2.110", "F -2.168 2.979 -0.420", "O -1.925 0.838 1.603", "O 0.774 -3.446 -0.058", "O 0.902 1.486 1.653", "O 1.582 -0.666 0.375", "H 2.650 -1.452 -2.313", "H -1.980 -3.082 -2.003", "H -1.462 -0.582 1.071", "H 0.246 1.791 -1.401", "H -0.935 -2.047 1.432", "H -0.494 4.063 2.952", "H 1.439 2.633 -0.780", "H -2.893 0.883 1.631", "H 0.839 -4.258 -0.587", "H 2.498 -0.537 0.087", "H 1.574 -3.415 0.494", "H 1.737 1.968 1.750", "H 1.317 0.166 0.901", "H -1.429 0.529 -1.911"], "the products' complex": ["O -1.205 2.227 3.308", "Zr -0.780 1.347 1.588", "O -0.830 3.545 0.813", "O 1.178 1.318 1.063", "O -0.797 -0.604 2.130", "Zr 0.689 -2.072 -1.642", "O 1.592 -1.477 -3.315", "O 1.875 -0.825 -0.211", "F -0.752 -3.164 -2.473", "O -0.453 -0.140 -1.867", "O -0.706 -2.238 0.122", "O 1.916 -3.525 -1.131", "O -1.921 1.044 -0.050", "H -1.832 2.927 3.538", "H -0.606 3.734 -0.113", "H 2.527 -1.270 0.352", "H 1.329 -0.803 -3.957", "H 1.678 2.125 0.868", "H 1.611 0.035 0.258", "H -0.419 4.248 1.343", "H -0.091 0.555 -2.436", "H -1.616 -2.535 -0.031", "H -1.048 0.308 -1.187", "H -0.725 -1.622 0.927", "H 2.586 -3.798 -0.494", "H -2.590 1.651 -0.399", "H -0.607 -0.992 2.996"]}, "run_times": ["search by a learned potential (OrbMol-v2) plus a model of solvation (27 atoms): 966 s on 32 vCPUs (AMD EPYC).", "convergence of saddles, with the descents to their ends, by B3LYP-D4 in C-PCM water, in PySCF (27 atoms): 1,147 s on 16 vCPUs (AMD EPYC).", "relaxation of the lowest candidates by B3LYP-D4 in C-PCM water, in PySCF, 2 runs (27 atoms): 554 to 609 s each on 16 vCPUs (AMD EPYC).", "search by a learned potential (OrbMol-v2) plus a model of solvation, 5 runs (13 to 27 atoms): 116 to 845 s each on 16 vCPUs (AMD EPYC, Intel Xeon).", "vibrations by B3LYP-D4 in C-PCM water, in PySCF, 3 runs (27 atoms): 776 to 1,023 s each on 32 vCPUs (AMD EPYC).", "def2-TZVPD single points in PySCF, in four functionals in SMD water, and in ωB97M-V also in C-PCM and a vacuum, 3 runs (27 atoms): 729 to 953 s each on 8 vCPUs (AMD EPYC).", "relaxation of the lowest candidates by B3LYP-D4 in C-PCM water, in PySCF (14 atoms): 318 s on 8 vCPUs (AMD EPYC).", "vibrations by B3LYP-D4 in C-PCM water, in PySCF (14 atoms): 201 s on 16 vCPUs (AMD EPYC).", "relaxation of the lowest candidates by B3LYP-D4 in C-PCM water, in PySCF, 4 runs (3 to 13 atoms): 17 to 136 s each on 4 vCPUs (AMD EPYC).", "vibrations by B3LYP-D4 in C-PCM water, in PySCF, 4 runs (3 to 13 atoms): 7 to 149 s each on 4 vCPUs (AMD EPYC, Intel Xeon).", "search by a learned potential (OrbMol-v2) plus a model of solvation, 3 runs (3 to 9 atoms): 10 to 240 s each on 4 vCPUs (AMD EPYC).", "def2-TZVPD single points in PySCF, in four functionals in SMD water, and in ωB97M-V also in C-PCM and a vacuum, 5 runs (3 to 14 atoms): 18 to 494 s each on 4 vCPUs (AMD EPYC)."]}